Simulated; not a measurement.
{"formula": "BaIn2As2", "space_group": "R-3m", "property": "orbital make-up of the electronic states", "method": {"name": "r²SCAN+rVV10, with Löwdin's projections of the states", "program": "our DFT code", "known_error": "In our tests on 61 crystals, our DFT code and VASP agreed within 0.05 eV on a centre and 1 point on a share nine times in ten, but another choice of orbitals often changes a share by 10 to 60% of itself, and typically moves a centre by 0.1 eV, or by 0.3 for an early metal's d and 0.7 for a metal's p."}, "notes": ["Our DFT code projects the states on free atoms' orbitals, made orthogonal by Löwdin's method, and our own script averages over energy, so counts and shares are approximate.", "A shell's centre is the mean energy of the middle 80% of its filled states, over all its element's atoms, and its marks are the means around their 10% and 90% points. Its count includes its share of the bonds, so a formally empty shell has one too.", "Energies are from the Fermi level, and states are counted down to −17 eV. A shell may have gaps between its marks, so its centre is a mean and needn't be a level. Weight in a distant band can pull a mark far out, and the centre too.", "Densities of states are of both spins, and are converged to about 5%, except beside narrow peaks and in dips. Those at the Fermi level are averaged over about 0.1 eV, so beside a steep edge they take in its tail.", "The rest of the states lies in shells that aren't named, such as most elements' outer s, or in no orbital, as between the atoms. Most metals' empty p shells aren't projected on, so their neighbours' counts and shares take in part of that weight.", "The empty d shell of Ba is projected on for the shares, and not for the counts.", "The d shell of Ba is wide enough to take in part of the neighbours' states, so its weight at the Fermi level can be too high.", "These states are calculated without spin–orbit coupling, which would split Ba 5p and In 5p."], "caution": "The crystal's structure or ground state is in some doubt; see the notes after the results.", "values": {"filled_shells": {"Ba 5p": {"electrons_per_atom": 6.0, "centre_eV": -14.11, "lower_mark_eV": -14.4, "upper_mark_eV": -13.0}, "In 5s": {"electrons_per_atom": 1.1, "centre_eV": -6.15, "lower_mark_eV": -10.2, "upper_mark_eV": -3.1}, "In 5p": {"electrons_per_atom": 1.8, "centre_eV": null, "lower_mark_eV": null, "upper_mark_eV": -1.6}, "As 4s": {"electrons_per_atom": 1.6, "centre_eV": -11.0, "lower_mark_eV": -12.8, "upper_mark_eV": -8.0}, "As 4p": {"electrons_per_atom": 4.1, "centre_eV": -2.91, "lower_mark_eV": -6.0, "upper_mark_eV": -1.5}}, "states_at_the_fermi_level_per_eV_per_atom": 0.002, "mean_states_per_eV_per_atom_in_ranges_from_the_fermi_level": {"−1.5 to 0 eV": 0.17, "−0.3 to 0 eV": 0.009, "0 to 0.3 eV": 0.002, "0 to 1.5 eV": 0.34}, "shares_at_the_fermi_level_percent": {"As 4p": 59, "In 5p": 13, "In 5s": 12, "As 4s": 6, "Ba 5d": 4, "the rest": 7}, "states_at_the_fermi_level_per_eV_per_atom_of_its_element": {"Ba 5d": 0.0, "In 5s": 0.001, "In 5p": 0.001, "As 4s": 0.0, "As 4p": 0.003}}, "structure": {"cell": {"a": 4.31, "c": 27.83}, "sites": [["Ba", "3a", 0, 0, 0], ["In", "6c", 0, 0, 0.4501], ["As", "6c", 0, 0, 0.2568]], "relaxed_in": "r²SCAN+rVV10", "starting_structure": "a calculated one from the Alexandria database"}, "ground_state": {"method": "r²SCAN+rVV10", "program": "our DFT code", "energy_above_hull_meV_per_atom": 6, "magnetic_order": "none"}, "notes_on_the_results": {"notes": ["Part of In 5p lies far down, among the s bands, which pull its lower mark down to −11.3 eV, and can pull its centre too, which comes out at −4.13 eV, so neither is given as a value.", "Within 1.5 eV of the Fermi level the density of states, per eV and atom and averaged over about 0.1 eV, is highest (1.03) at +1.40 eV. Unaveraged, it is under 0.002, as in a gap or a very light band, from about −0.07 to +0.17 eV.", "The remaining notes are on the crystal's structure and ground state.", "The crystal lies 6 meV per atom above another structure of this formula, one built by analogy with a form of BaIn₂P₂, in space group P2_1/m.", "The ground state's bands, in r²SCAN+rVV10, touch or overlap only slightly, and that functional can close a real gap."]}, "run_times": {"this_property": ["Our DFT code, r²SCAN+rVV10 single point with density of states, 2 runs (5 atoms, 8×8×8 k-mesh, 18×18×18 k-mesh for the density of states): 21 to 25 s each on 16 vCPUs (AMD EPYC).", "Of these, the runs added for the analysis of the shells (methods run: r²SCAN+rVV10) used 6.7 vCPU-minutes.", "Of these, the runs added for the analysis of the Fermi level (methods run: r²SCAN+rVV10) used 5.6 vCPU-minutes.", "A calculation may also rest on runs that weren't added for it."]}}